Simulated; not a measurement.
{"formula": "K3YV2O8", "space_group": "P-3m1", "property": "phonon spectrum", "method": {"name": "harmonic phonons by finite displacements in r²SCAN", "program": "Our DFT code for the forces and phonopy 4.13 for the interpolation, with our own scripts for the force constants and sums", "known_error": "In our tests of r²SCAN, 11 of 136 crystals with a measured structure had an imaginary mode, and in 7 crystals whose lowest mode was at 20i to 73i cm⁻¹, VASP's lay within 9 cm⁻¹ of it."}, "notes": ["The force constants are from frozen waves at 4 distinct wavevectors, on a superlattice that is at least 11 Å across.", "The LO–TO splitting is from Born charges and ε∞ found by perturbation theory in our DFT code with r²SCAN.", "The optical frequencies at Γ are without the shift of the longitudinal modes.", "The zone's boundary is listed only where a wave doubles the cell.", "The dispersion's lines are in the reciprocal axes of the conventional cell, and run from Γ up to the wave that doubles the primitive cell. A point with * is interpolated, which is least sure for the lowest branches, and can make a real mode imaginary. At ζ = 0 the longitudinal modes have their shift for that direction.", "A negative frequency is an imaginary one.", "The remaining notes are on the crystal's structure and ground state.", "A real form can lie above another if it is made at high pressure or temperature. DFT can also misrank two forms, as r²SCAN puts rutile above anatase, and hcp Co above bcc.", "In a chromate or an alkali metal's vanadate, the gap in r²SCAN can be too wide, as four were by 15 to 23% in our tests."], "caution": "Some of these results are doubtful; see the notes after them.", "structure": {"cell": {"a": 5.919, "c": 7.523}, "sites": [["K", "1a", 0, 0, 0], ["K", "2d", "1/3", "2/3", 0.3178], ["Y", "1b", 0, 0, 0.5], ["V", "2d", "1/3", "2/3", 0.7608], ["O", "2d", "1/3", "2/3", 0.9794], ["O", "6i", 0.1751, 0.8249, 0.679]], "relaxed_in": "r²SCAN", "starting_structure": "a measured one from the Crystallography Open Database"}, "values": {"has_imaginary_modes": true, "most_imaginary_frequency_cm-1": -52, "most_imaginary_at": "A", "highest_frequency_cm-1": 1011, "optical_frequencies_at_gamma_cm-1": [27, 27, 32, 32, 76, 100, 100, 119, 120, 123, 123, 129, 129, 129, 158, 161, 161, 209, 209, 214, 257, 310, 310, 334, 334, 370, 377, 379, 379, 386, 386, 760, 760, 763, 763, 839, 905, 952, 965], "highest_longitudinal_frequency_at_gamma_cm-1": 1011, "frequencies_at_zone_boundary_cm-1": {"A": [-52, -52, 35, 35, 64, 64, 76, 84, 114, 114, 120, 121, 121, 127, 134, 134, 139, 139, 143, 159, 216, 216, 220, 277, 306, 306, 336, 336, 371, 377, 377, 384, 388, 388, 760, 760, 762, 762, 887, 904, 967, 1011], "L": [-16, 52, 55, 70, 70, 89, 98, 110, 117, 118, 120, 129, 132, 146, 147, 153, 158, 171, 178, 186, 186, 206, 206, 236, 294, 314, 319, 337, 352, 357, 371, 382, 386, 408, 762, 766, 788, 846, 857, 919, 959, 963], "M": [-13, 30, 36, 67, 83, 96, 98, 107, 110, 111, 121, 123, 129, 133, 145, 149, 161, 161, 182, 187, 192, 205, 212, 249, 293, 314, 319, 325, 361, 371, 373, 383, 387, 412, 763, 766, 782, 854, 863, 931, 948, 952]}, "dispersion_cm-1": {"(ζ, 0, 0)": {"ζ = 0": [0, 0, 0, 27, 32, 32, 39, 76, 100, 102, 119, 120, 123, 123, 129, 129, 144, 158, 161, 161, 209, 214, 257, 261, 310, 326, 334, 334, 370, 377, 379, 382, 386, 386, 760, 763, 763, 839, 901, 905, 952, 965], "ζ = 1/4*": [25, 27, 40, 53, 55, 77, 87, 88, 111, 113, 121, 125, 125, 126, 131, 135, 146, 150, 157, 176, 195, 212, 240, 263, 302, 320, 326, 331, 363, 375, 376, 383, 384, 400, 762, 764, 773, 844, 878, 924, 950, 959], "ζ = 1/2": [-13, 30, 36, 67, 83, 96, 98, 107, 110, 111, 121, 123, 129, 133, 145, 149, 161, 161, 182, 187, 192, 205, 212, 249, 293, 314, 319, 325, 361, 371, 373, 383, 387, 412, 763, 766, 782, 854, 863, 931, 948, 952]}, "(ζ, ζ, 0)": {"ζ = 0": [0, 0, 0, 27, 32, 32, 39, 76, 100, 102, 119, 120, 123, 123, 129, 129, 144, 158, 161, 161, 209, 214, 257, 261, 310, 326, 334, 334, 370, 377, 379, 382, 386, 386, 760, 763, 763, 839, 901, 905, 952, 965], "ζ = 1/3*": [-24, 34, 34, 85, 85, 103, 109, 109, 116, 118, 118, 123, 126, 147, 147, 150, 166, 166, 168, 175, 175, 210, 232, 232, 299, 314, 314, 324, 361, 361, 363, 392, 392, 412, 768, 768, 781, 858, 858, 929, 949, 949], "ζ = 1/2": [-13, 30, 36, 67, 83, 96, 98, 107, 110, 111, 121, 123, 129, 133, 145, 149, 161, 161, 182, 187, 192, 205, 212, 249, 293, 314, 319, 325, 361, 371, 373, 383, 387, 412, 763, 766, 782, 854, 863, 931, 948, 952]}, "(0, 0, ζ)": {"ζ = 0": [0, 0, 0, 27, 27, 32, 32, 76, 100, 100, 120, 123, 123, 128, 129, 129, 129, 161, 161, 169, 209, 209, 214, 298, 310, 310, 334, 334, 377, 379, 379, 384, 386, 386, 760, 760, 763, 763, 886, 905, 965, 1011], "ζ = 1/4*": [-42, -42, 24, 24, 53, 59, 59, 76, 104, 104, 120, 123, 123, 130, 130, 130, 138, 152, 152, 162, 213, 213, 216, 289, 308, 308, 335, 335, 374, 378, 378, 384, 387, 387, 760, 760, 763, 763, 887, 904, 966, 1011], "ζ = 1/2": [-52, -52, 35, 35, 64, 64, 76, 84, 114, 114, 120, 121, 121, 127, 134, 134, 139, 139, 143, 159, 216, 216, 220, 277, 306, 306, 336, 336, 371, 377, 377, 384, 388, 388, 760, 760, 762, 762, 887, 904, 967, 1011]}}, "density_of_states": {"bin_width_cm-1": 100, "percent_of_modes": [15, 33, 9, 21, 2, 0, 0, 7, 5, 7, 0], "percent_imaginary": 1.3}, "mean_frequency_cm-1": null, "zero_point_energy_meV_per_atom": null, "vibrational_entropy_J_per_K_mol_atoms": null, "isochoric_heat_capacity_J_per_K_mol_atoms": null}, "ground_state": {"method": "r²SCAN", "program": "our DFT code", "energy_above_hull_meV_per_atom": 6, "magnetic_order": "none"}, "notes_on_the_results": {"notes": ["There are imaginary modes at 3 of the 4 wavevectors that were calculated. The lowest calculated mode is 52i cm⁻¹ at A. It has 66% of its kinetic energy on O and 30% on K. So the crystal would distort at 0 K, unless zero-point motion prevents it. Heat can make such a structure stable, which harmonic phonons can't show.", "The sums over the modes don't count as values, since they need every mode to be real. With every imaginary mode, which is 1.3% of all, taken as a real one of the same size, the sums over the zone give a mean frequency of 321 cm⁻¹, a zero-point energy of 59.6 meV per atom, and at 298 K an entropy of 27.4 and a heat capacity of 19.8 J/(K·mol of atoms). The lowest gap in the spectrum runs from 338 to 349 cm⁻¹.", "The remaining notes are on the crystal's structure and ground state.", "The crystal lies 6 meV per atom above another structure of this formula, one built by analogy with a form of K₃NdV₂O₈, in space group P2_1/m."]}, "run_times": {"this_property": ["Our DFT code, r²SCAN single point, 15 runs (14 atoms, 4×4×4 k-mesh): 10 to 18 s each on 4 vCPUs (AMD EPYC), summing to 4.0 min.", "Our DFT code, r²SCAN single point, 34 runs (28 atoms, 32 k-points): 7 to 16 s each on 16 vCPUs (AMD EPYC), summing to 6.6 min.", "Our DFT code, r²SCAN DFPT permittivity and Born charges with their ground state (14 atoms, 48 k-points, further k-points of its own for the field's response): 14 s on 16 vCPUs (AMD EPYC).", "phonopy, phonon spectrum and thermal properties from given force constants (14 atoms): 3 s on 4 vCPUs (AMD EPYC).", "phonopy, phonon density of states from given force constants (14 atoms): 2 s on 4 vCPUs (AMD EPYC).", "phonopy, phonon dispersion from given force constants (14 atoms): 1 s on 4 vCPUs (AMD EPYC).", "Together these used 2.1 vCPU-hours."]}}